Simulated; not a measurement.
{"material": "amorphous SiO₂/largely crystalline HfO₂ with an oxide layer of Sn, at 10.9×10¹⁴ cations/cm²", "family": "thinner and thicker dipole layers between amorphous silica and largely crystalline hafnia", "design": {"dopant": "Sn", "codopant": null, "share": 50, "cations": 12}, "added_cations_1e14_per_cm2": {"Sn": 10.88}, "method": "Learned potentials made this structure. NEP89 quenched the two films, and PET-MAD relaxed them, and then, with every mass set to 25 u, melted the middle of the stack at 5000 K, held it at 3200 K for 4.5 ps, cooled it to 1400 K in 9 ps and then to 100 K, and relaxed it. r²SCAN at 500 eV (PAW, Γ point, dipole correction) then relaxed it for up to 12 steps, towards 0.12 eV/Å. Atoms tagged 0 stayed where the potentials put them, and those tagged 2 moved as one body. The undoped stacks' and crystalline oxides' values were calculated beforehand in the DFT code, with the same PAW files. A threshold shift is the vacuum step of a blank, which is the same stack with a layer of HfO₂, less this stack's. The blank's layer has as many cations as this one. What HSE06 adds to the blank is taken from a blank with eight. No cell was tested for whether bonds still join the silica to the hafnia.", "check_against_measurements": "At this dose the method failed its check. With La, Al and Y, mean shifts from the blank were 0.37 V off, where predicting no shift gives 0.29, though the three came out in the measured order. From the stack with no layer, which wasn't the check's zero, they were 0.20 V off. The measured values were interpolated or scaled from other doses, and the other elements and quantities are unchecked at this one. No measured shift was compared for Sn.", "limits": "There is no silicon channel, gate metal or fixed charge, and the layer was put at the interface by hand. The potentials have no explicit long-range electrostatics. PET-MAD's energies favour large dipoles more than r²SCAN's do, so it probably exaggerates differences between layers. The slab's free faces can set its gap. The melt's height is fixed by an assumed volume for each oxide, which the added thickness mostly repeats.", "note": "This is one small glass. Its step scatters from glass to glass by 0.6 to 1.2 V, depending on the layer, so only the mean of many is a prediction. A state's shares are as the DFT code divides it among the atoms, and another division would give other shares.", "zero_of_the_shifts": "The blank only adds HfO₂ to HfO₂, which should shift nothing, yet its vacuum step lies 0.41 ± 0.05 V from that of the stack with no layer, for an unknown cause. So the zero of these shifts is unsure by about that much, and those from the blank were mostly more negative than the measured ones.", "threshold_shift_of_all_cells_V": {"mean": 0.073, "standard_error": 0.07, "cells": 122, "mean_from_the_stack_with_no_layer": 0.473}, "r2SCAN": {"vacuum_step_hafnia_less_silica_eV": -2.543, "slab_gap_eV": 2.396, "highest_filled_state_shares": {"O": 0.94, "Si": 0.0, "Hf": 0.06, "Sn": 0.0}, "lowest_empty_state_shares": {"O": 0.6, "Si": 0.01, "Hf": 0.04, "Sn": 0.35}, "threshold_shift_V": 0.596, "largest_force_left_eV_per_angstrom": 0.108, "dopants": {"Sn": {"effective_coordination_number": 4.95, "oxygen_bond_angstrom": 2.021, "share_of_its_oxygens_on_Si": 0.37, "share_of_its_oxygens_on_Hf": 0.46}}, "Si_O_Si_bridges": 40, "oxygens_on_one_Si": 16, "O_O_bonds": 0}, "structure_from_the_learned_potentials": {"cell_angstrom": [10.5, 10.5, 31.0], "elements": "O O O O O Si O Si O O O O Si O Si O Si O Si O O O O Si O Si Si Si O Si O O O Si O Si Si O Si Si O O Si O O Si O Si O O O O O O O Si Si O O O O Si O O O O O O Si O O Si O O O O Hf O Hf Hf Hf Hf O O O O O O O Hf O O O O O O Hf O Hf Hf O O O O O O Hf O O O O Hf O Hf O O O Hf O Hf O O O O Hf O O O O O Hf Hf Hf O O Hf Hf O O Hf O Hf Hf Hf O Sn O O O Sn O Sn O O O Sn O O Sn Sn O Sn O O Sn Sn O Sn O O O O Sn O O O Sn O O O", "tags": "111010001010100110011111111010010001111111010010001100111010000001000010112111222221212221211121221211112122112121212222221122122212111112112112111111111111111111111111111111111111", "positions_angstrom": [[3.459, 2.054, 9.992], [2.296, 7.659, 10.008], [9.127, 7.777, 14.736], [7.817, 4.798, 8.191], [10.174, 7.931, 10.486], [1.522, 1.25, 6.44], [5.402, 3.393, 7.934], [4.64, 0.647, 6.571], [0.93, 8.227, 19.58], [2.52, 8.545, 5.62], [4.028, 4.848, 9.918], [1.077, 5.396, 6.921], [4.286, 0.682, 9.636], [9.558, 6.74, 8.152], [8.636, 4.002, 7.035], [9.096, 1.398, 9.363], [1.129, 7.765, 11.136], [3.071, 0.876, 6.326], [10.462, 2.067, 8.794], [7.077, 9.993, 14.296], [1.559, 9.021, 12.074], [7.798, 6.991, 9.959], [5.215, 3.647, 11.796], [8.826, 4.739, 12.056], [10.25, 0.133, 11.172], [8.585, 8.218, 10.714], [6.204, 3.424, 13.056], [1.106, 8.886, 6.338], [10.085, 4.305, 13.023], [4.436, 5.568, 5.939], [0.708, 10.421, 5.877], [0.8, 2.646, 10.067], [4.964, 9.688, 5.938], [10.241, 6.297, 6.733], [1.336, 2.779, 5.835], [0.122, 8.163, 18.117], [3.907, 4.501, 11.485], [7.509, 2.508, 20.045], [2.137, 2.343, 10.923], [8.757, 0.4, 10.589], [0.983, 6.456, 12.059], [8.234, 6.137, 12.691], [2.011, 4.146, 6.467], [8.191, 9.556, 9.88], [1.316, 8.785, 7.964], [4.153, 4.334, 8.419], [1.949, 1.172, 12.032], [5.995, 3.208, 6.41], [0.04, 7.7, 5.955], [4.352, 5.691, 7.56], [9.165, 4.935, 10.457], [8.321, 8.632, 12.275], [7.597, 3.036, 6.304], [9.241, 5.176, 6.065], [3.038, 10.142, 9.581], [0.898, 10.475, 12.274], [8.075, 6.693, 14.192], [9.753, 3.099, 7.776], [1.091, 8.313, 16.846], [5.626, 4.54, 5.545], [3.855, 8.33, 7.859], [4.02, 8.399, 6.229], [4.667, 7.1, 5.493], [5.421, 1.825, 5.806], [1.115, 1.322, 7.985], [5.293, 0.295, 10.803], [2.792, 3.655, 7.82], [5.012, 0.698, 8.156], [2.661, 8.774, 8.881], [3.067, 4.83, 5.425], [2.515, 3.684, 11.753], [8.626, 5.834, 9.121], [4.315, 8.274, 16.755], [5.813, 5.324, 21.926], [2.267, 1.977, 25.574], [0.235, 3.059, 19.648], [4.253, 9.264, 21.29], [0.347, 2.515, 15.305], [7.517, 8.374, 25.147], [2.265, 5.788, 24.051], [0.516, 8.376, 25.149], [0.517, 3.124, 25.149], [7.517, 6.901, 23.759], [9.238, 0.125, 21.963], [0.516, 9.626, 23.564], [9.077, 5.475, 21.86], [0.517, 1.653, 23.759], [5.767, 7.229, 25.573], [0.517, 4.376, 23.566], [2.376, 6.784, 20.204], [9.264, 9.668, 25.52], [7.29, 7.786, 19.754], [3.524, 0.588, 20.586], [5.917, 0.292, 21.876], [9.265, 1.977, 25.572], [3.863, 5.167, 19.762], [4.017, 8.374, 25.15], [7.515, 1.652, 23.758], [5.708, 1.263, 19.987], [5.766, 5.788, 24.051], [6.027, 3.874, 17.24], [2.276, 3.054, 21.271], [5.502, 9.778, 19.59], [9.318, 2.906, 21.81], [2.266, 7.228, 25.575], [9.292, 8.141, 21.319], [5.765, 0.539, 24.048], [9.266, 7.227, 25.574], [7.864, 0.065, 19.851], [2.308, 8.443, 21.637], [4.014, 4.374, 23.568], [0.447, 9.279, 21.393], [7.516, 9.625, 23.563], [5.668, 8.014, 18.476], [4.014, 9.624, 23.566], [3.985, 7.818, 19.696], [2.264, 9.669, 25.523], [2.265, 0.539, 24.049], [0.516, 6.902, 23.76], [9.266, 0.54, 24.048], [5.766, 1.978, 25.574], [5.765, 4.42, 25.525], [1.636, 0.827, 17.821], [0.495, 5.572, 20.136], [7.516, 3.124, 25.149], [4.016, 1.652, 23.76], [2.034, 6.165, 18.154], [4.016, 6.901, 23.763], [7.514, 4.375, 23.566], [2.263, 4.419, 25.526], [7.397, 4.035, 21.496], [9.266, 5.788, 24.05], [7.382, 9.244, 21.4], [0.752, 0.54, 20.478], [7.964, 4.817, 19.584], [2.232, 1.763, 19.518], [4.091, 4.17, 21.505], [9.266, 4.418, 25.522], [6.618, 9.172, 16.988], [9.363, 1.45, 20.395], [5.767, 9.67, 25.522], [0.498, 4.083, 21.507], [0.534, 4.694, 18.296], [4.016, 3.124, 25.15], [4.653, 9.677, 13.633], [2.128, 5.999, 13.531], [5.944, 1.953, 13.623], [0.202, 0.005, 13.751], [9.817, 6.705, 18.224], [5.551, 8.906, 15.196], [5.804, 4.442, 14.238], [4.058, 4.174, 18.012], [8.246, 5.348, 15.176], [3.773, 5.742, 12.498], [9.439, 4.058, 17.144], [8.978, 9.609, 13.998], [6.505, 7.116, 14.671], [2.936, 7.42, 14.582], [6.031, 5.427, 15.877], [0.141, 1.14, 16.652], [6.615, 1.444, 17.922], [8.855, 6.577, 20.069], [9.1, 0.107, 15.928], [7.684, 3.644, 12.41], [2.659, 7.117, 16.474], [7.747, 3.231, 18.114], [9.575, 9.36, 18.244], [6.051, 0.278, 12.631], [9.229, 1.598, 18.139], [2.334, 5.595, 21.92], [6.321, 6.442, 17.524], [3.98, 5.383, 16.405], [9.984, 4.25, 15.014], [7.846, 0.823, 11.853], [5.567, 2.859, 21.43], [2.136, 3.517, 18.025], [7.96, 10.434, 17.716], [5.781, 8.212, 21.915], [4.235, 2.469, 19.077], [1.131, 5.41, 15.218]]}, "structure_after_r2SCAN": {"cell_angstrom": [10.5, 10.5, 31.0], "elements": "O O O O O Si O Si O O O O Si O Si O Si O Si O O O O Si O Si Si Si O Si O O O Si O Si Si O Si Si O O Si O O Si O Si O O O O O O O Si Si O O O O Si O O O O O O Si O O Si O O O O Hf O Hf Hf Hf Hf O O O O O O O Hf O O O O O O Hf O Hf Hf O O O O O O Hf O O O O Hf O Hf O O O Hf O Hf O O O O Hf O O O O O Hf Hf Hf O O Hf Hf O O Hf O Hf Hf Hf O Sn O O O Sn O Sn O O O Sn O O Sn Sn O Sn O O Sn Sn O Sn O O O O Sn O O O Sn O O O", "tags": "111010001010100110011111111010010001111111010010001100111010000001000010112111222221212221211121221211112122112121212222221122122212111112112112111111111111111111111111111111111111", "positions_angstrom": [[3.503, 2.052, 9.918], [2.274, 7.606, 9.949], [9.533, 7.818, 14.466], [7.817, 4.798, 8.191], [10.163, 7.781, 10.675], [1.522, 1.25, 6.44], [5.402, 3.393, 7.934], [4.64, 0.647, 6.571], [1.467, 8.118, 19.305], [2.52, 8.545, 5.62], [4.05, 4.865, 9.905], [1.077, 5.396, 6.921], [4.342, 0.672, 9.635], [9.558, 6.74, 8.152], [8.636, 4.002, 7.035], [9.122, 1.356, 9.366], [1.194, 7.657, 11.147], [3.071, 0.876, 6.326], [10.462, 2.067, 8.794], [7.331, 10.156, 14.327], [1.691, 8.906, 12.076], [7.768, 6.908, 10.003], [5.356, 3.518, 11.626], [9.075, 4.61, 11.874], [10.492, -0.023, 10.965], [8.572, 8.097, 10.775], [6.429, 3.373, 12.822], [1.106, 8.886, 6.338], [10.283, 4.034, 12.82], [4.436, 5.568, 5.939], [0.708, 10.421, 5.877], [0.82, 2.628, 10.081], [4.964, 9.688, 5.938], [10.241, 6.297, 6.733], [1.336, 2.779, 5.835], [0.633, 8.092, 17.858], [4.05, 4.407, 11.433], [8.052, 2.4, 19.767], [2.205, 2.338, 10.87], [8.953, 0.283, 10.543], [1.19, 6.331, 12.059], [8.621, 6.044, 12.516], [2.011, 4.146, 6.467], [8.299, 9.449, 9.911], [1.316, 8.785, 7.964], [4.153, 4.334, 8.419], [2.12, 1.112, 11.93], [5.995, 3.208, 6.41], [0.04, 7.7, 5.955], [4.352, 5.691, 7.56], [9.369, 4.906, 10.298], [8.163, 8.508, 12.317], [7.597, 3.036, 6.304], [9.241, 5.176, 6.065], [3.118, 10.086, 9.658], [1.096, 10.4, 12.132], [8.473, 6.722, 13.963], [9.753, 3.099, 7.776], [1.605, 8.277, 16.604], [5.626, 4.54, 5.545], [3.855, 8.33, 7.859], [4.02, 8.399, 6.229], [4.667, 7.1, 5.493], [5.421, 1.825, 5.806], [1.115, 1.322, 7.985], [5.444, 0.37, 10.754], [2.792, 3.655, 7.82], [5.012, 0.698, 8.156], [2.661, 8.774, 8.881], [3.067, 4.83, 5.425], [2.64, 3.636, 11.747], [8.626, 5.834, 9.121], [4.806, 8.245, 16.608], [6.387, 5.199, 21.607], [2.85, 1.848, 25.261], [0.802, 2.952, 19.315], [4.801, 9.142, 21.028], [0.784, 2.449, 15.112], [8.099, 8.245, 24.834], [2.848, 5.659, 23.739], [1.099, 8.246, 24.837], [1.099, 2.995, 24.836], [8.099, 6.772, 23.446], [9.827, 0.015, 21.654], [1.098, 9.497, 23.252], [9.651, 5.356, 21.555], [1.1, 1.524, 23.446], [6.35, 7.1, 25.26], [1.1, 4.247, 23.254], [2.91, 6.68, 19.927], [9.847, 9.539, 25.207], [7.873, 7.645, 19.503], [4.102, 0.461, 20.237], [6.468, 0.171, 21.596], [9.848, 1.848, 25.26], [4.421, 5.071, 19.455], [4.6, 8.245, 24.837], [8.098, 1.522, 23.446], [6.222, 1.149, 19.702], [6.348, 5.659, 23.738], [6.548, 3.738, 16.918], [2.848, 2.928, 20.943], [6.114, 9.632, 19.372], [9.9, 2.793, 21.496], [2.848, 7.098, 25.262], [9.86, 8.024, 21.036], [6.348, 0.41, 23.736], [9.849, 7.098, 25.262], [8.424, -0.036, 19.58], [2.85, 8.323, 21.362], [4.597, 4.245, 23.255], [0.998, 9.183, 21.088], [8.098, 9.496, 23.25], [6.232, 7.861, 18.286], [4.597, 9.495, 23.253], [4.509, 7.721, 19.43], [2.846, 9.54, 25.21], [2.848, 0.41, 23.737], [1.099, 6.773, 23.447], [9.849, 0.41, 23.735], [6.349, 1.849, 25.261], [6.348, 4.291, 25.212], [2.16, 0.739, 17.491], [1.042, 5.442, 19.808], [8.099, 2.994, 24.837], [4.599, 1.523, 23.447], [2.557, 6.078, 17.895], [4.598, 6.771, 23.45], [8.097, 4.246, 23.253], [2.846, 4.29, 25.213], [7.96, 3.919, 21.199], [9.849, 5.659, 23.737], [7.932, 9.121, 21.104], [1.324, 0.443, 20.163], [8.511, 4.708, 19.298], [2.783, 1.655, 19.18], [4.658, 4.052, 21.186], [9.848, 4.288, 25.21], [7.15, 9.006, 16.806], [9.932, 1.347, 20.079], [6.349, 9.54, 25.21], [1.082, 3.956, 21.185], [1.067, 4.582, 17.942], [4.599, 2.994, 24.838], [4.984, 9.526, 13.499], [2.433, 5.966, 13.471], [6.171, 1.938, 13.478], [0.364, 0.051, 13.567], [10.34, 6.63, 17.936], [5.973, 8.85, 15.052], [6.186, 4.462, 13.966], [4.597, 4.089, 17.707], [8.657, 5.374, 14.976], [4.053, 5.623, 12.475], [9.87, 3.98, 16.882], [9.152, 9.658, 13.811], [6.912, 7.102, 14.489], [3.284, 7.418, 14.42], [6.543, 5.352, 15.628], [0.622, 0.986, 16.361], [7.106, 1.33, 17.681], [9.442, 6.448, 19.789], [9.495, 0.043, 15.724], [7.861, 3.566, 12.083], [3.189, 7.102, 16.311], [8.244, 3.119, 17.852], [10.117, 9.306, 18.003], [6.263, 0.238, 12.54], [9.74, 1.516, 17.862], [2.888, 5.457, 21.613], [6.792, 6.271, 17.331], [4.488, 5.346, 16.144], [10.319, 4.127, 14.792], [8.185, 0.648, 11.934], [6.117, 2.734, 21.14], [2.691, 3.431, 17.705], [8.452, 10.323, 17.494], [6.334, 8.084, 21.622], [4.774, 2.387, 18.78], [1.441, 5.276, 15.083]]}, "run_times": ["melt and quench of 2 cells with the learned potential PET-MAD, 64 runs (180 atoms): 2,368 to 6,278 s each on 4 vCPUs (AMD EPYC, Intel Xeon).", "r²SCAN relaxation, 126 runs (180 atoms): 95 to 953 s each on 16 vCPUs (AMD EPYC, Intel Xeon).", "HSE06 single point, 4 runs (180 atoms): 495 to 912 s each on 16 vCPUs (AMD EPYC, Intel Xeon)."]}